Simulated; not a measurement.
{"formula": "CsBrCl", "space_group": "I4/mmm", "property": "relaxed structure and formation energy", "method": {"name": "r²SCAN+rVV10", "program": "dft"}, "notes": ["A learned potential took the relaxation's first steps, and DFT finished it. No distortion of lower symmetry was looked for, except any that an order of spins or orbitals brings, so the crystal may be unstable against one.", "The hull is built from a list of measured and predicted phases of these elements, in the same method. Most of those were relaxed by a learned potential and then loosely by DFT, which in a few left the potential's cell as it was.", "The formation energy is relative to bcc Cs, solid Br₂ and Cl₂ molecules.", "The gap of a halide in r²SCAN+rVV10 is typically 25 to 35% too narrow, by our tests."], "structure": {"cell": {"a": 4.718, "c": 21.381}, "sites": [["Cs", "4e", 0, 0, 0.1513], ["Br", "4e", 0, 0, 0.4427], ["Cl", "4e", 0, 0, 0.3108]], "relaxed_in": "r²SCAN+rVV10", "before_relaxation": {"source": "a calculated one, made by putting other elements into a structure from the Materials Project or the Crystallography Open Database and relaxing it with the learned potential PET-OMat", "space_group": "I4/mmm", "cell": {"a": 4.915, "c": 22.054}, "sites": [["Cs", "4e", 0, 0, 0.1555], ["Br", "4e", 0, 0, 0.4441], ["Cl", "4e", 0, 0, 0.3153]]}}, "values": {"formation_energy_eV_per_atom": -1.574, "energy_above_hull_meV_per_atom": 25, "cohesive_energy_eV_per_atom": 2.76, "band_gap_eV": 2.65, "gap_is_direct": true, "least_direct_gap_eV": 2.65, "density_g_per_cm3": 3.46, "volume_Å3_per_atom": 39.66, "magnetic_order": "none", "dimensions_of_bonding": 3, "is_polar": false, "nearest_neighbours_Å": {"Br–Br": 2.45, "Br–Cl": 2.82, "Cs–Cl": 3.41}, "neighbours": {"Cs": "5 Cl (1 at 3.41 and 4 at 3.43 Å) and 4 Br at 3.90 Å", "Br": "1 Br at 2.45 Å, 1 Cl at 2.82 Å (Br–Br–Cl 180°) and 4 Cs at 3.90 Å", "Cl": "1 Br at 2.82 Å and 5 Cs (1 at 3.41 and 4 at 3.43 Å)"}, "lowest_mixture_of_other_formulas": [{"formula": "CsBr2Cl", "space_group": "Pnma", "share_of_atoms": 0.667, "formation_energy_eV_per_atom": -1.228, "structure_is_by_analogy": true}, {"formula": "CsCl", "space_group": "Pm-3m", "share_of_atoms": 0.333, "formation_energy_eV_per_atom": -2.341, "structure_is_from": "the Materials Project"}], "energy_above_that_mixture_meV_per_atom": 25}, "notes_on_the_results": {"notes": ["Another structure of this formula, one from Alexandria in space group C2/m, is level with the crystal, and has nearly the same volume.", "No moments survive from a start with parallel spins.", "The band gap is direct, at the zone-boundary point k = (0, 0, 1). Here k is in the reciprocal axes of the conventional cell."], "on_the_method": {"known_error": "On compounds with a large volume per atom in our tests, it missed measured formation enthalpies by 0.06 eV per atom and volumes by 1.7% on average. Its competing phases and elements may have used any of our builds. Put on one zero, their energies agreed within 0.13 meV per atom in nine of ten, but about one magnetic run in fifty ended in another state."}}, "run_times": {"relaxation_and_ground_state": ["r²SCAN+rVV10 single point (6 atoms, 75 k-points, spin-polarised): 5 s on 4 vCPUs (AMD EPYC).", "r²SCAN+rVV10 relaxation (6 atoms, 75 k-points, 7 steps): 9 s on 4 vCPUs (AMD EPYC).", "r²SCAN+rVV10 relaxation (6 atoms, 243 k-points, 2 steps): 3 s on 16 vCPUs (AMD EPYC).", "r²SCAN+rVV10 single point with band energies, 3 runs (6 atoms, 75 k-points): from 6 s (bands at 12 k-points) to 8 s (bands at 50 k-points) on 4 vCPUs (AMD EPYC), summing to 20 s.", "Together these used 3.1 vCPU-minutes."]}}